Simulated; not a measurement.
{"film": "Rh", "face": "Rh(211)", "precursor": "Rh(acac)3", "co_reactants": ["N2H4"], "abbreviations": {"Hacac": "acetylacetone (enol), C5H8O2", "acac": "acetylacetonate, C5H7O2"}, "about": "A calculated cycle of thermal atomic layer deposition (ALD), in growth on one face of the film itself, so it says nothing of nucleation on another material. Its values are calculated, and use a measurement only where they say so. The precursor and the process may never have been tried, and volatility wasn't calculated. * marks an adsorbed species, (g) a gas and (s) a solid. Formulas show which atoms are joined, and no multiple bonds.", "caveat": "In rev-vdW-DF2's tests of this slab with Cl, CO and an adatom, a finer k-mesh than the energies' moved an energy of adsorption by up to 0.02 eV (1.3%), a wider cell (where the site was the same) by 0.006 eV (0.4%), and more held layers by 0.03 eV (1.7%), where the percentages are of those energies' mean size. The clean slab has no moment in rev-vdW-DF2, but r²SCAN+rVV10 has a magnetic state that is 2 meV an atom lower, which isn't used.", "series": ["Thermal ALD on Rh(211) with N2H4, in which the metal's precursor changes", "Thermal ALD on Rh(211) from Rh(acac)3, in which the co-reactant changes", "Thermal ALD from Rh(acac)3 and N2H4, in which the film or its face changes"], "conditions": "Rh(acac)3 at 10 Pa for 2 s, then N2H4 at 100 Pa for 10 s, each followed by 5 s in vacuum.", "method": {"slab": "The slab was cut from the crystal at rev-vdW-DF2's lattice (a = 3.811 Å), and is 8.4 Å thick, with its lowest 50% of atoms held. It has (111) terraces three atoms wide, between (100) steps.", "dft": "Plane-wave PAW DFT in our DFT code. Each adsorbed fragment and each step was calculated alone on a slab about 11 to 14 Å wide. Learned potentials proposed poses and paths, and rev-vdW-DF2 gave the structures and the adsorbates' harmonic vibrations. r²SCAN+rVV10, optB88-vdW and RPBE are single points on those. optB88-vdW is close kin to rev-vdW-DF2, so their agreement shows little. RPBE has no dispersion, and can leave a molecule unbound on those structures, which acts as a false barrier to its landing, so its kinetics means little for bulky precursors. r²SCAN+rVV10 would make this slab a magnet, so for states with a moment it ran without spin, and rev-vdW-DF2's change with spin was added. ", "network": "The steps were listed by rule: the loss of each ligand, the scissions of small fragments, chosen transfers of H and of ligands, and the ways to volatile products. A step outside that list may be faster. A metal complex or silane that any of our cycles doses is taken only in the pose in which it lands, even where a step makes it on the face. Some have a form that is lower by 0.2 to about 2 eV, so such a step can be far too slow. A larger ligand breaks down only by the one or two routes that a rough search with the learned potential PET-MAD found easiest, and takes H in one order. That choice matters: for one Ru precursor, adding other cycles' carbon fragments cut the growth 7 to 600 times, and the precursor's own deposition thousands of times.", "rates": "Harmonic transition-state theory, on the adsorbates' own modes less a saddle's lowest, with those under 50 cm⁻¹ raised to that, and ideal gases with their full entropy. There's no tunnelling, and equivalent paths count once. Diffusion and a molecule's landing in its adsorbed state are assumed to have no barrier. An atom joins or leaves a solid, with no barrier, as a bare adatom. On a flat face a lone one usually lies well above the solid, so the last ligand may leave more easily at a real step or island. A metal atom can also do so with one of the face's O, as at a kink, and in a further run with one halogen. Either can give etching, which may or may not be real. Where DFT's layers of a compound film's own elements, or of Al or Zn, gather into islands, atoms also pass straight between those and the solids, which can speed etching as well as growth, though a step's values are a lone adatom's. Other atoms first have to leave theirs.", "simulation": "Our own mean-field rate equations, with 15 sites a nm² and nothing fitted to measurements, ran from the clean face for up to 100 cycles. Residues can go on building up for thousands, so even a growth that isn't marked as still changing may later fall, or stop. By-products never return, one with a metal, Si or B but no C or H leaves no faster than its vapour pressure in that functional allows (where it isn't also a reactant, and the calculated solids and 100 Pa of O2 can make it up; RPBE's is often many powers of ten above the others', and can give false etching), and the face keeps its structure. In a cycle, residues stay on top and block the face, and a solid that their chemical potentials favour is only noted. The precursor was also run by itself, on the steps that all its cycles on this face share, and once more with its metal's carbides, nitrides, oxides and phosphides free to grow and one atomic layer of the film within reach. Any carbon of its own can also become graphite, with no barrier, in a third such run, and in no other. In those three its own O, and its N except on a nitride, are crowded as its other fragments are. No other solid has a surface of its own, so the model can miss the growth of an oxide that ends a real window. The cycles ended sooner only where they repeated exactly, or were very slow to integrate. Any others are marked as still changing if their deposit varied by over 5% plus 0.005 atoms a nm² in the last 30, unless they swing. A swing's mean can depend on the time steps. Bare foreign adatoms that are under 1e-20 a site name no solid, unless the face also holds islands of them, or bare carbon chains.", "crowding": "A fragment's binding weakens as in DFT's layers of it, or of one with the same two or more atoms other than H, and steeply beyond the densest, which a small cell can make too sharp for a large ligand. Any other, and NH3, is raised by the layer's spreading pressure times its van der Waals footprint, and if it's volatile by at most its binding. Any attraction in DFT's layers is left out, unless single atoms gather into islands. A gas with a calculated vapour pressure counts as volatile above 1e-4 Pa, a sharp switch that can itself start or stop the growth. Only this cycle's own layers lend their curves, so another cycle on this face may crowd the same fragment differently. A molecule that may lie on top of the layer takes almost no room, so one that evaporates slowly can pile up past a layer. A metal complex's saddle is raised as its reactants are, and any other by the mean of its two sides. There are no hydrogen bonds between unlike species, so NH3 and H2O are hindered too much. In 5678 of our rev-vdW-DF2 calculations of a fragment or a saddle in a layer of another, made after this rule was chosen, the mean rise was 0.52 eV, and 0.80 eV by this rule, whose mean error was 0.50 eV (77% of the rises' mean size). 40% of those layers were of O, CO, Cl or F, and 75% on pure metals. A full layer can jam, since a step's products need their whole size in it, which can give a false lack of growth. Growth can be very sensitive to those sizes: making one residue 7% smaller cut one cycle's a hundredfold, and giving fragments that differ only in H their own sizes, in place of one, moved some onsets by over 200 K, in several functionals alike. The model also assumes that H crowds only H, that bare metal atoms crowd only each other, that a co-reactant's own O, N, halogen, Si, B, Al or Zn species crowd only each other (but for O beside a halide or oxide precursor), and that all the rest crowd each other. In DFT's layers those groups do crowd each other. The assumption stands in for a real layer's defects and for reactions on top of it, so the groups' amounts can add up to more than a real face holds. One further run has a single group. Where a layer was calculated in two cells, and its lone fragment binds more strongly in the wider one than in the narrower, that gain is left out, as is any smaller repulsion."}, "checks_against_measurements": ["This model missed our pass mark against published processes (70% of each outcome right, and temperatures within 50 K, better than guessing their median and 75% in order). So did an earlier version, whose cases guided its changes. It ran at its own doses, on flat faces, and is fitted to no case, but wasn't built blind to any. Growth counted, self-limited or not, at any temperature that the paper tried, unless one foreign solid stayed favoured. The figures are rev-vdW-DF2's. Its new cases are too few for a pass. Of 6 processes that grew the metal, it grew it in 3, but all of those are just old cases with one more dose. In 6 that grew an oxide or a nitride, it grew no metal, but nothing else either. For 7 precursors, its temperatures of decomposition were a mean 219 K from the published ones (42% of the absolute temperature; +162 K with its sign), or 120 K (23%; +40 K) if their carbon can become graphite, against 85 K for guessing their median. Many of the published ones are only upper bounds, and one is disputed. On the old cases, which are no test of the changes, it grew the metal in 19 of the 24 that did (RPBE in 4, and rev-vdW-DF2 in 2 if every adsorbate crowds every other), and wrongly in 3 of the 11 that didn't. It was off by 78 K (16%; +58 K) in 18 lowest reported temperatures of growth, against 47 K for guessing, and by 267 K (50%; +255 K) in 8 of decomposition, or 126 K (24%; +37 K) with graphite, against 86 K. Temperatures outside 50 to 650 °C count as those ends, and without graphite 9 of the 15 precursors didn't decompose below 650 °C. Most of the processes that grew the metal burn the ligands of Ru, Rh or Ir, and none confirms the model's growth from a chloride, or of a silicide or an aluminide.", "Against the tabulated enthalpies of 26 whole reactions of 12 precursors (halides, carbonyls and RuO₄), for each molecule of precursor, the mean absolute error was 1.57 eV (47% of the mean size) in rev-vdW-DF2, 1.59 (47%) in r²SCAN+rVV10, 1.94 (57%) in optB88-vdW and 1.76 (52%) in RPBE. Every one was too far uphill in every method, so the methods' spread doesn't show this error. VASP repeated three of them in all but RPBE, and was a further 0.05 to 0.36 eV uphill (2% to 13% of the error). In rev-vdW-DF2, 93 differences between them of over 0.3 eV (5.1 on average) were 15% off, and 95% had the right sign. So rev-vdW-DF2 missed our pass mark (0.5 eV and 15%). For 3 that burn two precursors' ligands, the mean absolute error was 5.53 eV (8.9% of the mean size) in rev-vdW-DF2, 4.46 (7.1%) in r²SCAN+rVV10, 5.67 (9.1%) in optB88-vdW and 4.88 (7.8%) in RPBE. So rev-vdW-DF2 missed our pass mark (the same).", "Against 15 barriers of small molecules on Ru, Rh, Ir and NiAl, derived from measurements (three are those of functionals that match molecular beams, one of them RPBE), the mean absolute error was 0.41 eV (46% of the mean size) in rev-vdW-DF2, 0.50 (55%) in r²SCAN+rVV10, 0.35 (39%) in optB88-vdW and 0.16 (18%) in RPBE. On average rev-vdW-DF2 put the 7 from the gas 0.56 eV (77%) too low, the 5 splittings on the surface 0.29 eV (31%) too low and the 3 recombinations 0.28 eV (22%) too high. In rev-vdW-DF2, 29 differences between them of over 0.2 eV (0.87 on average) were 58% off, and 86% had the right sign. So rev-vdW-DF2 missed our pass mark (0.2 eV and 25%, with differences under 50% off and 85% right in sign). RPBE met it. Trends between faces are barely tested. No measured case had a halogen, a precursor or a large ligand, or was on Mo or a silicide.", "Against 9 binding energies of H, O and small molecules on Ru, Rh and Ir, derived from measurements, the mean absolute error was 0.33 eV (29% of the mean size) in rev-vdW-DF2, 0.49 (43%) in r²SCAN+rVV10, 0.33 (29%) in optB88-vdW and 0.29 (25%) in RPBE. In rev-vdW-DF2, all of them were too strong. RPBE's error is mostly that of NH₃ and two alkanes, which it binds too weakly or not at all. In rev-vdW-DF2, 7 differences between them of over 0.2 eV (0.61 on average) were 25% off, and 100% had the right sign. So rev-vdW-DF2 missed our pass mark (0.2 eV and 25%, with differences under 50% off and 85% right in sign). Trends between faces are barely tested. No measured case had a halogen, a precursor or a large ligand, or was on Mo or a compound."], "this_network": {"fragments": 69, "steps": {"with a saddle": 106, "with no saddle on their lowest proposed path": 1, "with an estimated top": 1}, "layers": 17}, "how_steps_are_given": "Each functional's list is the reaction energy and the barrier (electronic, in eV), and log10 of the rate constant per second at 200, 300 and 400 °C. All are for the bare face, and count from reactants that lie apart, so crowding changes them. A rate is the constant times each reactant's coverage, and a landing's is for one site at its dose's pressure. The bonds and the prefactor are rev-vdW-DF2's, and the prefactor goes with the electronic barrier at 300 °C. The lists of fastest steps rank only scissions, chosen transfers and desorption, and not additions or most other reverse steps, which may be faster.", "cycle": {"simulation": "rev-vdW-DF2's at 325 °C", "outcome": "self-limited growth", "its last cycle's balance for each Rh atom, to two figures, without traces but with side reactions, which an endless supply of gas can make huge": "Rh(acac)3(g) + 3e+07 N2H4(g) → Rh(s) + 0.14 C2H4(g) + 0.44 NHNH(g) + 4.3 HCN(g) + 6 CO(g) + 5.8e+07 H2(g) + 2.9e+07 N2(g) + 4.4 CH4(g) + 900000 NH3(g)", "route": "One closed route along that cycle's net flows, for one unit of Rh. Others run beside it, so its net reaction needn't be the balance.", "net": {"reaction": "Rh(acac)3(g) + 9/2 N2H4(g) → Rh(s) + 9 HCN(g) + 6 CO(g) + 15 H2(g)", "electronic energy, and free energy at 200, 300 and 400 °C with each gas at 1 bar, in eV": {"rev-vdW-DF2": [20.15, -0.78, -4.24, -7.74], "r²SCAN+rVV10": [22.83, 1.9, -1.56, -5.06], "optB88-vdW": [19.06, -1.87, -5.34, -8.83], "RPBE": [16.41, -4.52, -7.99, -11.49]}, "agreement": "The functionals agree on the sign at 300 °C, where they differ by up to 6.43 eV, or 134% of its mean size.", "by_other_methods": {"about": "Enthalpy at 298 K, partly from measurement. The gases and the solid's free atoms are in each method, in Gaussians, with rev-vdW-DF2's vibrations. The atoms condense by their elements' measured enthalpies of sublimation (CRC Handbook, 2000), and a compound forms from its elements in rev-vdW-DF2. It has no spin–orbit coupling, whose lowering of a heavy atom would put deposition further downhill. No rate or simulation uses it. Against the tabulated enthalpies of 12 reductions of gaseous halides and oxides by H₂, the mean absolute error was 0.46 eV (20% of the mean size) in ωB97M-V, 0.55 (23%) in ωB97M(2) and 0.35 (15%) in CCSD(T). So ωB97M-V missed our pass mark (0.5 eV and 15%). On the 26 reactions by which the slabs' methods were checked, the mean absolute error was 0.72 eV (21% of the mean size) in ωB97M-V, 0.85 (25%) in ωB97M(2) and 0.32 (9.4%) in CCSD(T). On the 3 that burn ligands, the mean absolute error was 1.68 eV (2.7% of the mean size) in ωB97M-V, 1.68 (2.7%) in ωB97M(2) and 0.32 (2.1%) in CCSD(T) (on the 1 that gave a value). No scored case had Rh or Ir.", "enthalpy_at_25_°C_eV": {"ωB97M-V": 13.55, "ωB97M(2)": 12.84}}}, "doses": [{"dose": "Rh(acac)3", "sum": "Rh(acac)3(g) → Rh(s) + 6 CO(g) + 21/2 H2(g) + 9 C*", "steps": [{"step": "Rh(acac)3(g) → Rh(acac)3*", "rev-vdW-DF2": [-2.83, 0.0, 3.6, 3.6, 3.5], "r²SCAN+rVV10": [-3.49, 0.0, 3.6, 3.6, 3.5], "optB88-vdW": [-2.98, 0.0, 3.6, 3.6, 3.5], "RPBE": [0.02, 0.02, -4.7, -4.6, -4.5]}, {"step": "Rh(acac)3* → Rh(CH3C(O)CHC(CH2)O)(acac)2* + H*", "rev-vdW-DF2": [-1.73, 0.41, 9.2, 9.6, 9.9], "r²SCAN+rVV10": [-2.12, 0.23, 11.2, 11.3, 11.3], "optB88-vdW": [-1.65, 0.62, 7.0, 7.8, 8.3], "RPBE": [-0.1, 1.32, -0.4, 1.7, 3.2], "bonds_at_the_saddle": "C–H 1.44 Å", "log10_prefactor": 13.2}, {"step": "Rh(CH3C(O)CHC(CH2)O)(acac)2* → Rh(acac)2* + CH3C(O)CHC(CH2)O*", "rev-vdW-DF2": [-0.88, 0.84, 6.5, 8.0, 9.0], "r²SCAN+rVV10": [-0.84, 1.09, 3.7, 5.7, 7.1], "optB88-vdW": [-0.67, 0.81, 6.7, 8.2, 9.2], "RPBE": [-1.24, 0.36, 11.6, 12.2, 12.6], "bonds_at_the_saddle": "Rh–O 2.71 Å", "log10_prefactor": 15.3}, {"step": "Rh(acac)2* → Rh(acac)* + acac*", "rev-vdW-DF2": [-0.3, 0.53, 7.8, 8.8, 9.5], "r²SCAN+rVV10": [-0.34, 0.5, 8.2, 9.1, 9.8], "optB88-vdW": [-0.27, 0.45, 8.8, 9.6, 10.2], "RPBE": [-0.4, 0.63, 6.8, 8.0, 8.8], "bonds_at_the_saddle": "Rh–O 3.05 Å", "log10_prefactor": 13.5}, {"step": "Rh(acac)* → Rh(CH3C(O)CHC(CH2)O)* + H*", "rev-vdW-DF2": [-0.56, 0.42, 9.5, 10.0, 10.4], "r²SCAN+rVV10": [-0.66, 0.42, 9.6, 10.1, 10.5], "optB88-vdW": [-0.5, 0.51, 8.6, 9.3, 9.8], "RPBE": [-0.29, 0.55, 8.2, 9.0, 9.5], "bonds_at_the_saddle": "C–H 1.44 Å", "log10_prefactor": 13.8}, {"step": "Rh(CH3C(O)CHC(CH2)O)* → Rh* + CH3C(O)CHC(CH2)O*", "rev-vdW-DF2": [0.36, 1.07, 2.0, 4.0, 5.3], "r²SCAN+rVV10": [0.38, 1.02, 2.5, 4.3, 5.7], "optB88-vdW": [0.37, 1.06, 2.1, 4.0, 5.4], "RPBE": [0.27, 1.01, 2.6, 4.5, 5.8], "bonds_at_the_saddle": "Rh–O 3.00 Å", "log10_prefactor": 13.3}, {"step": "acac* → CH3C(O)CHC(CH2)O* + H*", "rev-vdW-DF2": [-0.22, 0.56, 7.7, 8.5, 9.0], "r²SCAN+rVV10": [-0.31, 0.52, 8.1, 8.8, 9.3], "optB88-vdW": [-0.15, 0.68, 6.4, 7.4, 8.2], "RPBE": [0.04, 0.82, 4.9, 6.2, 7.1], "bonds_at_the_saddle": "C–H 1.45 Å", "log10_prefactor": 13.4}, {"step": "CH3C(O)CHC(CH2)O* → CH2C(O)CHC(CH2)O* + H*", "times": "3", "rev-vdW-DF2": [-0.23, 0.53, 8.3, 9.0, 9.6], "r²SCAN+rVV10": [-0.37, 0.48, 8.8, 9.4, 9.9], "optB88-vdW": [-0.19, 0.59, 7.7, 8.5, 9.2], "RPBE": [0.18, 0.84, 5.0, 6.4, 7.3], "bonds_at_the_saddle": "C–H 1.42 Å", "log10_prefactor": 13.7}, {"step": "CH2C(O)CHC(CH2)O* → CH2C(O)CHC(CH)O* + H*", "times": "3", "rev-vdW-DF2": [-0.08, 0.58, 8.1, 9.0, 9.6], "r²SCAN+rVV10": [-0.18, 0.55, 8.4, 9.3, 9.8], "optB88-vdW": [0.03, 0.69, 6.9, 8.0, 8.8], "RPBE": [0.11, 0.78, 6.0, 7.3, 8.1], "bonds_at_the_saddle": "C–H 1.61 Å", "log10_prefactor": 14.1}, {"step": "CH2C(O)CHC(CH)O* → CH2C(O)CHC(C)O* + H*", "times": "3", "rev-vdW-DF2": [-0.25, 0.59, 8.3, 9.2, 9.8], "r²SCAN+rVV10": [-0.29, 0.62, 8.0, 9.0, 9.6], "optB88-vdW": [-0.18, 0.69, 7.2, 8.3, 9.1], "RPBE": [-0.32, 0.57, 8.6, 9.4, 10.0], "bonds_at_the_saddle": "C–H 1.46 Å", "log10_prefactor": 14.4}, {"step": "CH2C(O)CHC(C)O* → CHC(O)CHC(C)O* + H*", "times": "3", "rev-vdW-DF2": [0.17, 0.86, 5.3, 6.6, 7.6], "r²SCAN+rVV10": [0.09, 0.85, 5.4, 6.7, 7.7], "optB88-vdW": [0.29, 0.99, 4.0, 5.6, 6.7], "RPBE": [0.39, 1.09, 2.9, 4.7, 6.0], "bonds_at_the_saddle": "C–H 1.61 Å", "log10_prefactor": 14.2}, {"step": "CHC(O)CHC(C)O* → CC(O)CHC(C)O* + H*", "times": "3", "rev-vdW-DF2": [-0.59, 0.54, 9.0, 9.8, 10.4], "r²SCAN+rVV10": [-0.66, 0.52, 9.1, 9.9, 10.4], "optB88-vdW": [-0.49, 0.62, 8.1, 9.0, 9.7], "RPBE": [-0.63, 0.51, 9.3, 10.0, 10.6], "bonds_at_the_saddle": "C–H 1.53 Å", "log10_prefactor": 14.5}, {"step": "CC(O)CHC(C)O* → CHC(C)O* + CCO*", "times": "3", "rev-vdW-DF2": [0.15, 1.38, 0.2, 2.7, 4.5], "r²SCAN+rVV10": [0.2, 1.6, -2.2, 0.8, 2.8], "optB88-vdW": [0.11, 1.29, 1.1, 3.5, 5.1], "RPBE": [-0.28, 1.0, 4.3, 6.1, 7.3], "bonds_at_the_saddle": "C–C 1.95 Å", "log10_prefactor": 14.8}, {"step": "CHC(C)O* → CCO* + CH*", "times": "3", "rev-vdW-DF2": [-0.44, 0.91, 4.3, 5.9, 7.1], "r²SCAN+rVV10": [-0.55, 0.96, 3.8, 5.5, 6.7], "optB88-vdW": [-0.31, 1.03, 3.0, 4.9, 6.2], "RPBE": [-0.28, 1.11, 2.2, 4.2, 5.6], "bonds_at_the_saddle": "C–C 1.88 Å", "log10_prefactor": 13.9}, {"step": "CCO* → CO* + C*", "times": "6", "rev-vdW-DF2": [-0.96, 0.45, 8.7, 9.5, 10.1], "r²SCAN+rVV10": [-1.08, 0.47, 8.5, 9.4, 10.0], "optB88-vdW": [-0.93, 0.45, 8.7, 9.5, 10.1], "RPBE": [-1.0, 0.44, 8.8, 9.6, 10.2], "bonds_at_the_saddle": "C–C 1.90 Å", "log10_prefactor": 13.5}, {"step": "CO* → CO(g)", "times": "6", "rev-vdW-DF2": [2.17, 2.17, -6.7, -2.8, -0.1], "r²SCAN+rVV10": [2.37, 2.37, -8.8, -4.5, -1.6], "optB88-vdW": [2.11, 2.11, -6.1, -2.3, 0.3], "RPBE": [1.76, 1.76, -2.3, 0.9, 3.0], "log10_prefactor": 16.3}, {"step": "CH* → C* + H*", "times": "3", "rev-vdW-DF2": [-0.16, 0.72, 6.8, 7.9, 8.7], "r²SCAN+rVV10": [-0.24, 0.72, 6.8, 7.9, 8.7], "optB88-vdW": [-0.09, 0.81, 5.8, 7.1, 8.0], "RPBE": [-0.11, 0.77, 6.2, 7.5, 8.3], "bonds_at_the_saddle": "C–H 1.37 Å", "log10_prefactor": 14.2}, {"step": "2 H* → H2*, with no saddle by assumption", "times": "21/2", "note": "Many starts of H2* fell apart as they relaxed on the learned potential PET-MAD, so the simulation lets it split and rejoin with no saddle, beside any path that has one. DFT didn't test that.", "reaction_energy_eV": {"rev-vdW-DF2": 0.54, "r²SCAN+rVV10": 0.6, "optB88-vdW": 0.52, "RPBE": 0.48}}, {"step": "H2* → H2(g)", "times": "21/2", "rev-vdW-DF2": [0.59, 0.59, 8.3, 9.3, 10.0], "r²SCAN+rVV10": [0.75, 0.75, 6.5, 7.8, 8.7], "optB88-vdW": [0.52, 0.52, 9.0, 9.8, 10.4], "RPBE": [0.38, 0.38, 10.5, 11.1, 11.5], "log10_prefactor": 14.4}, {"step": "Rh* → Rh(s)", "reaction_energy_eV": {"rev-vdW-DF2": -0.4, "r²SCAN+rVV10": -0.39, "optB88-vdW": -0.38, "RPBE": -0.34}}]}, {"dose": "N2H4", "sum": "9/2 N2H4(g) + 9 C* → 9 HCN(g) + 9/2 H2(g)", "steps": [{"step": "N2H4(g) → N2H4*", "times": "9/2", "rev-vdW-DF2": [-1.78, 0.0, 5.2, 5.1, 5.1], "r²SCAN+rVV10": [-1.97, 0.0, 5.2, 5.1, 5.1], "optB88-vdW": [-1.76, 0.0, 5.2, 5.1, 5.1], "RPBE": [-0.93, 0.0, 5.2, 5.1, 5.1]}, {"step": "N2H4* → NH2NH* + H*", "times": "9/2", "rev-vdW-DF2": [-0.37, 0.73, 7.5, 8.5, 9.2], "r²SCAN+rVV10": [-0.46, 0.77, 7.1, 8.1, 8.9], "optB88-vdW": [-0.33, 0.77, 7.0, 8.1, 8.8], "RPBE": [-0.22, 0.85, 6.2, 7.4, 8.3], "bonds_at_the_saddle": "N–H 1.61 Å", "log10_prefactor": 14.9}, {"step": "NH2NH* → NHNH* + H*", "times": "9/2", "rev-vdW-DF2": [-0.28, 0.96, 5.4, 6.8, 7.8], "r²SCAN+rVV10": [-0.41, 0.97, 5.2, 6.7, 7.7], "optB88-vdW": [-0.2, 1.04, 4.5, 6.1, 7.2], "RPBE": [0.01, 1.18, 3.0, 4.8, 6.1], "bonds_at_the_saddle": "N–H 1.51 Å", "log10_prefactor": 15.2}, {"step": "NHNH* → 2 NH*", "times": "9/2", "rev-vdW-DF2": [-1.07, 0.79, 5.8, 7.1, 8.1], "r²SCAN+rVV10": [-1.07, 0.83, 5.3, 6.8, 7.8], "optB88-vdW": [-1.1, 0.77, 6.0, 7.3, 8.2], "RPBE": [-1.23, 0.77, 5.9, 7.3, 8.2], "bonds_at_the_saddle": "N–N 1.83 Å", "log10_prefactor": 14.0}, {"step": "NH* → H* + N*", "times": "9", "rev-vdW-DF2": [-0.13, 1.06, 3.4, 5.1, 6.4], "r²SCAN+rVV10": [-0.22, 1.08, 3.2, 5.0, 6.2], "optB88-vdW": [-0.1, 1.11, 2.9, 4.7, 6.0], "RPBE": [-0.1, 1.09, 3.1, 4.9, 6.2], "bonds_at_the_saddle": "N–H 1.46 Å", "log10_prefactor": 14.5}, {"step": "C* + N* → CN*", "times": "9", "rev-vdW-DF2": [0.06, 1.67, -4.6, -1.5, 0.7], "r²SCAN+rVV10": [0.15, 1.82, -6.3, -2.9, -0.5], "optB88-vdW": [-0.04, 1.57, -3.6, -0.7, 1.4], "RPBE": [0.02, 1.58, -3.7, -0.8, 1.3], "bonds_at_the_saddle": "C–N 2.11 Å", "log10_prefactor": 13.1}, {"step": "CN* + H* → HCN*", "times": "9", "rev-vdW-DF2": [0.35, 0.72, 5.3, 6.7, 7.6], "r²SCAN+rVV10": [0.43, 0.78, 4.8, 6.2, 7.3], "optB88-vdW": [0.33, 0.75, 5.1, 6.5, 7.5], "RPBE": [0.38, 0.72, 5.3, 6.7, 7.6], "bonds_at_the_saddle": "C–H 1.49 Å", "log10_prefactor": 13.1}, {"step": "HCN* → HCN(g)", "times": "9", "rev-vdW-DF2": [2.24, 2.24, -6.2, -2.2, 0.7], "r²SCAN+rVV10": [2.55, 2.55, -9.5, -4.9, -1.6], "optB88-vdW": [2.06, 2.06, -4.3, -0.6, 2.0], "RPBE": [1.31, 1.31, 3.6, 6.0, 7.6], "log10_prefactor": 17.5}, {"step": "2 H* → H2*", "times": "9/2", "rev-vdW-DF2": [0.54, 0.55, 7.6, 8.7, 9.6], "r²SCAN+rVV10": [0.6, 0.6, 6.9, 8.2, 9.1], "optB88-vdW": [0.52, 0.55, 7.7, 8.9, 9.6], "RPBE": [0.48, 0.5, 8.2, 9.3, 10.0], "bonds_at_the_saddle": "H–H 1.06 Å", "log10_prefactor": 13.5}, {"step": "H2* → H2(g)", "times": "9/2", "values": "as above"}]}]}, "competing_reactions": {"fastest_steps_of_each_reactant_and_ligand": {"Rh(acac)3*": [{"step": "Rh(acac)3* → Rh(CH3C(O)CHC(CH2)O)(acac)2* + H*", "values": "as above"}, {"step": "Rh(acac)3* → Rh(acac)2* + acac*", "note": "Its top is the highest of several saddles.", "rev-vdW-DF2": [-2.4, 1.03, 2.1, 3.8, 5.0], "r²SCAN+rVV10": [-2.65, 0.88, 3.7, 5.1, 6.2], "optB88-vdW": [-2.17, 1.08, 1.5, 3.4, 4.7], "RPBE": [-1.37, 2.02, -8.5, -5.0, -2.4], "log10_prefactor": 12.8}, {"step": "Rh(acac)3* + H* → Rh(acac)2* + Hacac*", "note": "Its top is the highest of several saddles.", "rev-vdW-DF2": [-2.14, -2.1, 0.5, 2.4], "r²SCAN+rVV10": [-2.31, 1.63, -3.2, -0.4, 1.6], "optB88-vdW": [-1.9, 1.59, -2.8, 0.0, 1.9], "RPBE": [-1.15, 2.12, -8.5, -4.8, -2.1], "log10_prefactor": 13.9}, {"step": "Rh(acac)3* → Rh(acac)3(g)", "rev-vdW-DF2": [2.83, 2.83, -9.1, -3.9, -0.2], "r²SCAN+rVV10": [3.49, 3.49, -16.1, -9.7, -5.2], "optB88-vdW": [2.98, 2.98, -10.8, -5.2, -1.4], "RPBE": [-0.02, 0.0, 13.0, 13.1, 13.1], "log10_prefactor": 21.0}], "N2H4*": [{"step": "N2H4* → 2 NH2*", "rev-vdW-DF2": [-2.1, 0.36, 10.5, 11.0, 11.4], "r²SCAN+rVV10": [-2.23, 0.46, 9.5, 10.2, 10.7], "optB88-vdW": [-2.12, 0.32, 10.9, 11.4, 11.7], "RPBE": [-2.12, 0.26, 11.5, 11.9, 12.1], "bonds_at_the_saddle": "N–N 1.89 Å", "log10_prefactor": 14.2}, {"step": "N2H4* → NH2NH* + H*", "values": "as above"}, {"step": "acac* + N2H4* → Hacac* + NH2NH*", "rev-vdW-DF2": [-0.12, 0.41, 7.8, 8.4, 8.8], "r²SCAN+rVV10": [-0.12, 0.45, 7.5, 8.1, 8.6], "optB88-vdW": [-0.06, 0.44, 7.6, 8.2, 8.7], "RPBE": [0.0, 0.63, 5.6, 6.5, 7.2], "bonds_at_the_saddle": "N–H 1.56 Å, O–H 1.07 Å", "log10_prefactor": 12.0}, {"step": "N2H4* → N2H4(g)", "rev-vdW-DF2": [1.78, 1.78, -1.3, 1.8, 4.0], "r²SCAN+rVV10": [1.97, 1.97, -3.3, 0.2, 2.6], "optB88-vdW": [1.76, 1.76, -1.0, 2.1, 4.2], "RPBE": [0.93, 0.93, 7.8, 9.3, 10.4], "log10_prefactor": 17.5}], "acac*": [{"step": "acac* → CH3C(O)CHC(CH2)O* + H*", "values": "as above"}, {"step": "acac* + N2H4* → Hacac* + NH2NH*", "values": "as above"}]}, "the_precursor_alone": {"about": "One dose and purge of the precursor on the clean face at 400 °C, in rev-vdW-DF2's simulation.", "gases_given_off_less_taken_up_per_nm2": {"H2(g)": 9.9, "CO(g)": 5.7, "Rh(acac)3(g)": -0.94}, "left_on_each_nm2": {"C*": 4.1, "C2*": 2.2}, "one_of_its_routes": "Rh(acac)3(g) → Rh(s) + 6 CO(g) + 21/2 H2(g) + 9 C*", "steps": [{"step": "Rh(acac)3(g) → Rh(acac)3*", "values": "as above"}, {"step": "Rh(acac)3* → Rh(CH3C(O)CHC(CH2)O)(acac)2* + H*", "values": "as above"}, {"step": "Rh(CH3C(O)CHC(CH2)O)(acac)2* → Rh(acac)2* + CH3C(O)CHC(CH2)O*", "values": "as above"}, {"step": "Rh(acac)2* → Rh(acac)* + acac*", "values": "as above"}, {"step": "Rh(acac)* → Rh(CH3C(O)CHC(CH2)O)* + H*", "values": "as above"}, {"step": "Rh(CH3C(O)CHC(CH2)O)* → Rh* + CH3C(O)CHC(CH2)O*", "values": "as above"}, {"step": "acac* → CH3C(O)CHC(CH2)O* + H*", "values": "as above"}, {"step": "CH3C(O)CHC(CH2)O* → CH2C(O)CHC(CH2)O* + H*", "times": "3", "values": "as above"}, {"step": "CH2C(O)CHC(CH2)O* → CH2C(O)CHC(CH)O* + H*", "times": "3", "values": "as above"}, {"step": "CH2C(O)CHC(CH)O* → CH2C(O)CHC(C)O* + H*", "times": "3", "values": "as above"}, {"step": "CH2C(O)CHC(C)O* → CHC(O)CHC(C)O* + H*", "times": "3", "values": "as above"}, {"step": "CHC(O)CHC(C)O* → CC(O)CHC(C)O* + H*", "times": "3", "values": "as above"}, {"step": "CC(O)CHC(C)O* → CHC(C)O* + CCO*", "times": "3", "values": "as above"}, {"step": "CHC(C)O* → CCO* + CH*", "times": "3", "values": "as above"}, {"step": "CCO* → CO* + C*", "times": "6", "values": "as above"}, {"step": "CO* → CO(g)", "times": "6", "values": "as above"}, {"step": "CH* → C* + H*", "times": "3", "values": "as above"}, {"step": "2 H* → H2*, with no saddle by assumption", "times": "21/2", "values": "as above"}, {"step": "H2* → H2(g)", "times": "21/2", "values": "as above"}, {"step": "Rh* → Rh(s)", "values": "as above"}]}, "by_thermodynamics": {"about": "Each reactant's most favourable overall reaction by itself or with the film, whatever its rate, among the calculated solids and this network's gases, by rev-vdW-DF2's free energy at 300 °C.", "Rh(acac)3": {"reaction": "Rh(acac)3(g) → Rh(s) + 27/4 C(s) + 3 CO2(g) + 21/4 CH4(g)", "electronic energy, and free energy at 200, 300 and 400 °C with each gas at 1 bar, in eV": {"rev-vdW-DF2": [-4.12, -9.22, -10.18, -11.11], "r²SCAN+rVV10": [-3.84, -8.94, -9.89, -10.83], "optB88-vdW": [-4.01, -9.11, -10.07, -11.0], "RPBE": [-4.95, -10.05, -11.01, -11.94]}, "agreement": "The functionals agree on the sign at 300 °C, where they differ by up to 1.12 eV, or 11% of its mean size."}, "N2H4": {"reaction": "N2H4(g) → 2 H2(g) + N2(g)", "electronic energy, and free energy at 200, 300 and 400 °C with each gas at 1 bar, in eV": {"rev-vdW-DF2": [-0.21, -1.88, -2.13, -2.38], "r²SCAN+rVV10": [-0.06, -1.73, -1.98, -2.23], "optB88-vdW": [-0.34, -2.0, -2.25, -2.51], "RPBE": [-0.4, -2.07, -2.32, -2.57]}, "agreement": "The functionals agree on the sign at 300 °C, where they differ by up to 0.34 eV, or 16% of its mean size."}}, "decomposition_in_the_gas": {"method": "Single points in Gaussian bases in our DFT code, on PBE0-D3(BJ) structures, for the single steps that a search with the learned potential OrbMol-v2 found likeliest. Saddles have transition-state theory's rates, and bonds that break without one a ceiling, from rejoining at every collision. The rates are for 10 Pa of the vapour in 100 Pa of N2, and are forward ones alone, so less is lost where the products rejoin. Surfaces, chains and routes of several steps aren't counted, and can be far faster. Against 5 measured rates of silanes' and aluminium alkyls' eliminations at high pressure, the rates were off by a mean factor of 18.1 in ωB97M-V, 19.8 in PBE0-D3(BJ) and 86.0 in r²SCAN-D4. As free-energy barriers, in ωB97M-V, 8 differences between them of over 0.2 eV (0.68 on average) were 29% off, and 100% had the right sign. So ωB97M-V missed our pass mark (tenfold, with differences under 50% off and 85% right in sign). No transition metal's rate was checked, nor the slowing at low pressure. These rates aren't in the simulation.", "Rh(acac)3": {"fastest_at_400_°C": "Rh(acac)3 → Rh(acac)2 + acac", "log10 of a ceiling on the calculated channels' forward rate per second at 200, 300 and 400 °C": {"ωB97M-V": [-8.3, -3.0, 0.8], "PBE0-D3(BJ)": [-8.3, -2.9, 0.8], "r²SCAN-D4": [-11.1, -5.8, -1.7], "ωB97M(2)": [-11.8, -5.9, -1.7]}}, "N2H4": {"fastest_at_400_°C": "N2H4 → 2 NH2", "doubts": ["The total lacks N2H4 → NHNH + H2, which has no rate but may be faster."], "log10 of a ceiling on the calculated channels' forward rate per second at 200, 300 and 400 °C": {"ωB97M-V": [-16.7, -11.6, -8.0], "PBE0-D3(BJ)": [-16.1, -11.1, -7.6], "r²SCAN-D4": [-13.5, -9.0, -5.9], "ωB97M(2)": [-16.8, -11.7, -8.1], "CCSD(T)": [-15.6, -10.7, -7.3]}}}}, "simulated_growth": {"about": "Simulated every 25 °C. Growth is the metal's atoms a nm² in the last cycle, and counts from 0.15. It's unlimited, as in chemical vapour deposition, if it's over 30 or if a dose of the precursor by itself still deposits over a quarter as much after 200 to 1,900 s of it, on the shared steps, which lack any traps or routes that this cycle's add. That deposit may then still be changing, by tenfold or more. What one reactant deposits otherwise is named at about that share, and etching is a net loss of the metal. Such rates assume an endless supply of gas. Self-limited growth needn't be saturated, since the cycle may clear the residues that stop a reactant by itself. A window is where growth is self-limited, the metal's share of the deposit is within 9 at.% of the film's, the precursor doesn't go on depositing with its residues, and no foreign solid is named. One is named only if it's favoured at the end of every dose (in unlimited growth, of the precursor's), among the elements and the incomplete set of compounds, nearly all binary, that were calculated. The face also has to hold over one atom a nm² of each of its foreign elements, even if only in whole ligands, so a solid may be favoured within a window too. Of several, the one that gains most for each of its atoms is named, though another may be more stable. Wherever growth passed those tests as self-limited, up to five cycles were also run with the precursor's dose 100 times as long, and likewise with that of any co-reactant with Al or Zn. The precursor's part of a deposit is its metal, and that co-reactant's is all the rest. Unless that part was then under 4.5 atoms a nm², or under 7.5 times the usual growth, whole runs followed with the dose 10 and 100 times as long, and one that swings gives its mean. A rise from one length to the next is steep if each usual dose's length adds over 0.15 atoms a nm², and over a quarter of the usual growth. Growth doesn't count as self-limited where that part passes 45 atoms a nm² (80 for the precursor on a metal, with a co-reactant of Si or B, or with one of Al or Zn where the precursor alone deposits under 0.15) with or after a steep rise, even if it then levels off. Where the hundredfold dose gave under 45, but over 13.5 and over 22.5 times the usual growth, a dose 1,000 times as long was run too, which counts only if its own rise is steep. All those runs start from the clean face, which a longer dose can poison sooner, so a rise can be missed. The amounts are given up to 400 °C, and not for the further runs. All four functionals put every checked deposition from a halide, a carbonyl or RuO4 too far uphill, by about half of its enthalpy's mean size, so a lack of growth, or etching, may be false even where they agree.", "doubt": "In the model all sites are alike, and each fragment and top has the best place that was found, so on this face every site can act as the step's edge, and the terraces have no paths of their own. The precursor's carbon has no sink in the model's main runs, so any that stays shuts the face, and limits the growth by assumption. A lack of deposition by the precursor alone, or a window's upper end, is therefore no sign that it's stable. In the other limit, if its carbon can also become graphite with no barrier, which may be too easy, the precursor alone first goes on depositing at 200 °C in rev-vdW-DF2. Only bare C atoms and chains become graphite, so any other fragments can jam the face, and delay that by over 100 K.", "rev-vdW-DF2": {"outcomes": {"50 to 175 °C": "no growth of Rh, with solid C favoured", "200 °C": "self-limited growth, with solid C favoured", "225 to 275 °C": "self-limited growth", "300 °C": "self-limited growth, with solid C favoured", "325 to 650 °C": "self-limited growth"}, "°C": [100, 150, 200, 250, 300, 350, 400], "Rh in a cycle": [0, 0.02, 0.19, 0.35, 0.49, 0.65, 0.62], "Rh from the precursor alone, with no sink for its carbon": [0, 0, 0, 0, 0, 0, 0], "Rh from the precursor alone, if its residues can form solids, and its carbon graphite, with no barrier": [0, 0.0054, 0.21, 2.3, 20, 140, 690], "C left in broken ligands by its first dose": [12, 12, 9.3, 9.0, 9.2, 8.9, 8.5], "at_175_°C_where_the_cycles_give_no_growth": {"left_on_each_nm2": {"CO*": 7.4, "N*": 3.0, "C*": 0.58, "C2*": 0.1}, "most_limiting_step": "CO* → CO(g), in the dose and purge of Rh(acac)3. Its barrier on the bare face is 2.17 eV. Made ten times faster both ways, it raises the growth a few cycles later from 0.078 to 0.22, the most of 39 tried that pile up no residue. Over the last 20 of 200 more cycles the mean growth is 0.15 with that haste, and 0.078 without."}}, "r²SCAN+rVV10": {"outcomes": {"50 to 225 °C": "no growth of Rh, with solid C favoured", "250 to 650 °C": "self-limited growth"}, "°C": [100, 150, 200, 250, 300, 350, 400], "Rh in a cycle": [0, 0, 0.036, 0.43, 0.89, 0.88, 0.78], "Rh from the precursor alone, with no sink for its carbon": [0, 0, 0, 0, 0, 0, 0], "Rh from the precursor alone, if its residues can form solids, and its carbon graphite, with no barrier": [0, 0, 0.02, 0.38, 6.3, 69, 460], "earlier_cycles_that_did_grow_where_the_last_doesn't,_if_ten_or_more": {"225 °C": 17}, "C left in broken ligands by its first dose": [13, 13, 11, 9.3, 9.4, 9.5, 9.5], "at_225_°C_where_the_cycles_give_no_growth": {"left_on_each_nm2": {"CO*": 7.8, "N*": 2.8, "C*": 0.15, "H*": 0.13}, "most_limiting_step": "CO* → CO(g), in the dose and purge of Rh(acac)3. Its barrier on the bare face is 2.37 eV. Made ten times faster both ways, it raises the growth a few cycles later from 0.13 to 0.43, the most of 38 tried that pile up no residue. Over the last 20 of 200 more cycles the mean growth is 0.32 with that haste, and 0.13 without."}}, "optB88-vdW": {"outcomes": {"50 to 175 °C": "no growth of Rh, with solid C favoured", "200 °C": "self-limited growth, with solid C favoured", "225 to 250 °C": "self-limited growth", "275 to 300 °C": "self-limited growth, with solid C favoured", "325 to 650 °C": "self-limited growth"}, "°C": [100, 150, 200, 250, 300, 350, 400], "Rh in a cycle": [0, 0.041, 0.23, 0.4, 0.7, 0.72, 0.62], "Rh from the precursor alone, with no sink for its carbon": [0, 0, 0, 0, 0, 0, 0], "Rh from the precursor alone, if its residues can form solids, and its carbon graphite, with no barrier": [0, 0.016, 0.3, 3.2, 31, 210, 1100], "earlier_cycles_that_did_grow_where_the_last_doesn't,_if_ten_or_more": {"175 °C": 12}, "C left in broken ligands by its first dose": [13, 12, 9.1, 9.0, 9.1, 8.8, 8.3], "at_175_°C_where_the_cycles_give_no_growth": {"left_on_each_nm2": {"CO*": 6.4, "N*": 2.9, "C*": 0.56, "CHC*": 0.14}, "most_limiting_step": "CO* → CO(g), in the dose and purge of Rh(acac)3. Its barrier on the bare face is 2.11 eV. Made ten times faster both ways, it raises the growth a few cycles later from 0.13 to 0.27, the most of 38 tried that pile up no residue. Over the last 20 of 200 more cycles the mean growth is 0.21 with that haste, and 0.13 without."}}, "RPBE": {"outcomes": {"50 to 650 °C": "no growth of Rh"}, "°C": [100, 150, 200, 250, 300, 350, 400], "Rh in a cycle": [0, 0, 0, 0, 0, 0, 0], "Rh from the precursor alone, with no sink for its carbon": [0, 0, 0, 0, 0, 0, 0], "Rh from the precursor alone, if its residues can form solids, and its carbon graphite, with no barrier": [0, 0, 0, 0, 0, 0, 0], "C left in broken ligands by its first dose": [0, 0, 0, 0, 0, 0, 0], "at_400_°C_where_the_cycles_give_no_growth": {"left_on_each_nm2": {"N*": 0.23, "Rh*": 0.079}}}, "rev-vdW-DF2, if every adsorbate crowds every other": {"50 to 300 °C": "no growth of Rh, with solid C favoured", "325 to 350 °C": "self-limited growth, with solid C favoured", "375 to 650 °C": "self-limited growth"}}, "one_simulated_cycle": {"about": "Cycle 3 of rev-vdW-DF2's simulation at 325 °C, on each nm². Only the largest amounts are given.", "doses": [{"dose": "Rh(acac)3", "gases_given_off_less_taken_up": {"H2(g)": 6.5, "CO(g)": 3.9, "N2(g)": 0.85, "Rh(acac)3(g)": -0.64, "HCN(g)": 0.58}, "left_after_its_purge": {"C*": 4.0, "C2*": 2.0, "N*": 0.95}}, {"dose": "N2H4", "gases_given_off_less_taken_up": {"H2(g)": 37000000, "N2H4(g)": -19000000, "N2(g)": 19000000, "NH3(g)": 580000, "CH4(g)": 2.9, "HCN(g)": 2.2, "NHNH(g)": 0.28}, "left_after_its_purge": {"CN*": 2.2, "N*": 1.0, "C*": 0.6}}]}, "simulated_window_up_to_400_°C": {"rev-vdW-DF2": "225 to 275 and 325 to 400 °C", "r²SCAN+rVV10": "250 to 400 °C", "optB88-vdW": "225 to 250 and 325 to 400 °C", "RPBE": "none", "agreement": "The functionals disagree on whether there is one.", "rev-vdW-DF2, if every adsorbate crowds every other": "375 to 400 °C", "what the precursor's own deposition leaves of each window if its carbon can also become graphite with no barrier": {"rev-vdW-DF2": "none", "r²SCAN+rVV10": "none", "optB88-vdW": "none"}, "caveat": "Within rev-vdW-DF2's window, a long dose of the precursor by itself favours solid C. It might go on decomposing on that solid, which the model can't show, so a real window may end far lower.", "solids_within_a_cycle": "At 325 °C rev-vdW-DF2 favours solid C after Rh(acac)3, by 0.61 eV an atom. The model keeps such atoms on top, for another dose to remove, so a real film may be less pure, or that solid.", "self-limited growth, without the window's other conditions": {"rev-vdW-DF2": "200 to 400 °C", "r²SCAN+rVV10": "250 to 400 °C", "optB88-vdW": "200 to 400 °C", "RPBE": "none"}}}